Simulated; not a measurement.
{"material": "amorphous LaAlO₃", "defect": "Cl in place of O", "method": "These results are calculated by density functional theory, in the hybrid HSE06 unless a key names another functional. The film is modelled by 6 periodic cells, with no surface, which were chosen from 8 for a low energy and a wide gap. First the learned potential PET-MAD-S 1.6 quenched them from the melt at about 60 K/ps, with springs to keep hot anions from pairing. r²SCAN then aged each by keeping whichever of over 100 local disturbances lowered it, and r²SCAN+rVV10 relaxed it to zero stress. Plain r²SCAN then relaxed its atoms once more. Each site is a random O atom of a cell. The film only relaxes about the defect, and isn't melted or annealed with it, so an impurity that was there during growth may be bonded otherwise. Our plane-wave PAW DFT code relaxed each charge at fixed volume and spin, first in r²SCAN (500 eV) from distorted starts and from the neighbouring charges' structures, and then in HSE06 (450 eV) from the best of those, at the k-point (¼, ¼, ¼), with Γ too for the band edges. Spin–orbit coupling and zero-point motion are left out. Charged cells have Kumagai and Oba's correction, and vertical levels that of Gake et al., both in our own code, with the film's dielectric constants from perturbation theory in r²SCAN, at Γ in one to three of its cells.", "known_error": "In our tests, mostly on vacancies, H and main-group guests in oxides and nitrides, a site's thermodynamic level in HSE06 moved by 0.05 eV in VASP at the same structures (root mean square), by 0.2 in a cell four times as large, and by 0.2 with 60% more starts, which moved a mean of six sites by 0.1. Most hardly moved, and a few by 1 eV or more. Those starts moved HSE06's vertical levels by 0.4 eV, and formation energies in both HSE06 and r²SCAN by 0.2, apart from two sites in Si₃N₄. Where we compared them, HSE06's gaps of such cells lay from about 1.5 eV under measured ones (SiO₂ and AlN) to about 1 over (Nb₂O₅), so whether a level near an edge is in a real film's gap isn't settled.", "check_against_measurements": "In HSE06, eleven vertical levels in amorphous oxides were 0.9 eV from measured absorption, photoemission and detrapping energies (root mean square), which misses our bar of 0.6, though an absorption also has the attraction that these leave out. The error in a change was 1.2 eV, against 2.1 for predicting none. HSE06's thermodynamic levels in two silicate glasses failed against redox potentials in melts: under 80% of pairs were in order, and changes were worse than predicting none. A melt compensates each charge and these cells don't, and the errors follow the defect's charge, by about 1 eV for each unit.", "definitions": "A level is the Fermi level at which two relaxed charges are equal in energy, whatever barrier lies between them. A vertical level keeps the atoms of its first charge, and has no attraction between electron and hole. Each method's edges are its own highest filled and lowest empty levels of the same cell with nothing added. They can be tail states, and they and the film's own traps can lie on the miscoordinated atoms that a fast quench leaves. U is the level at which a charge gains an electron less that at which it loses one. It is given only at sites where every carrier is on or beside the defect, so its mean needn't be the difference of the mean levels. A carrier counts as spread if under about half of it lies in a sphere of 15 atoms' volume. So small a cell can't hold a shallow, hydrogen-like state. A state with no unpaired electron is spin-restricted. Each method has its own state of each charge, which is the lowest that it found, except that one with a spread carrier has to be 0.7 eV lower to count, and one with a carrier trapped elsewhere 0.5 eV. Charges that weren't tried can be lower, as the film itself can trap further carriers. A bond is any contact within 0.45 Å of the covalent radii's sum that no third atom bridges at over 80°. Formation energies have the Fermi level at the method's own valence edge, and exchange atoms with Cl₂ molecules and O₂ molecules. They leave out what the glass itself gained, where undoing the defect shows a gain. An atom's spin or share is that in its Voronoi cell.", "charges_tried": ["+1", "0", "−1"], "site": "5 of 6", "place_angstrom": [2.51, 9.65, 8.6], "bonds_of_the_O_that_was_there_in_r2scan": "Al at 1.72, Al at 1.74, La at 2.44 Å", "the_host_cells_atoms_by_number_of_bonds_in_r2scan": {"Al": {"4": 17, "5": 4}, "La": {"5": 2, "6": 3, "7": 13, "8": 3}, "O": {"3": 23, "4": 38, "5": 2}}, "structure_before_relaxing_made_from_the_r2scan_host": {"lattice_angstrom": [[12.096, -0.073, 0.108], [-0.079, 11.02, -0.047], [0.104, -0.046, 11.244]], "positions_angstrom": {"Al1": [0.77, 8.32, 5.55], "Al2": [2.89, 8.77, 4.11], "Al3": [4.6, 5.72, 1.09], "Al4": [5.71, 1.34, 2.55], "Al5": [9.34, 0.6, 2.74], "Al6": [5.94, 9.63, 8.11], "Al7": [11.64, 0.06, 6.78], "Al8": [9.26, 5.46, 4.61], "Al9": [7.1, 4.08, 8.03], "Al10": [11.42, 5.72, 6.35], "Al11": [1.93, 6.3, 7.54], "Al12": [6.08, 7.78, 10.46], "Al13": [5.08, 6.49, 6.6], "Al14": [11.59, 6.5, 3.32], "Al15": [3.02, 8.82, 7.15], "Al16": [7.51, 5.33, 10.33], "Al17": [8.92, 10.6, 7.87], "Al18": [7.37, 9.77, 1.69], "Al19": [12.08, 1.27, 9.54], "Al20": [9.85, -0.16, 10.96], "Al21": [2.77, 9.16, 10.23], "La22": [2.31, 1.0, 4.18], "La23": [10.64, 4.57, 9.66], "La24": [2.7, 2.01, 0.45], "La25": [9.86, 9.1, 4.39], "La26": [9.48, 7.28, 0.85], "La27": [8.74, 2.22, 5.39], "La28": [1.43, 6.04, 11.43], "La29": [11.6, 3.18, 2.11], "La30": [7.63, 3.83, 2.19], "La31": [2.76, 5.39, 3.71], "La32": [8.23, 7.25, 7.61], "La33": [3.66, 0.78, 8.26], "La34": [4.22, 4.38, 9.4], "La35": [6.47, 6.92, 3.92], "La36": [6.75, 1.45, 10.27], "La37": [4.19, 9.48, 1.5], "La38": [0.3, 10.07, 1.31], "La39": [5.9, 10.49, 5.09], "La40": [1.32, 3.11, 7.17], "La41": [5.02, 3.24, 5.57], "La42": [11.62, 8.39, 9.1], "O43": [11.49, 2.68, 8.63], "O44": [7.3, 10.29, 7.16], "O45": [4.6, 9.65, 7.0], "O46": [2.32, 9.49, 5.63], "O47": [11.35, 8.01, 2.48], "O48": [9.45, 2.34, 2.91], "O49": [8.75, 7.04, 5.16], "O50": [3.62, 3.14, 7.52], "O51": [7.16, 2.69, 7.01], "O52": [4.24, 8.27, 10.6], "O53": [6.11, 10.66, 2.53], "O54": [11.71, 9.58, 5.78], "O55": [2.76, 3.28, 4.66], "O56": [4.47, 2.16, 10.04], "O57": [4.62, 8.75, 3.91], "O58": [11.27, 0.91, 11.1], "O59": [-0.23, -0.1, 8.42], "O60": [3.54, 6.91, 1.84], "O61": [8.41, 5.06, 8.61], "O62": [12.29, 3.92, 11.41], "O63": [4.32, 0.97, 5.65], "O64": [11.53, 6.98, 5.07], "O65": [7.77, 4.57, 4.43], "O66": [1.98, 5.44, 9.04], "O67": [6.65, 3.78, 9.73], "O68": [1.1, 1.65, 2.17], "O69": [12.77, 1.2, 6.09], "O70": [11.29, 6.51, 10.73], "O71": [5.56, -0.17, 9.3], "O72": [1.31, 8.35, 10.8], "O73": [10.83, -0.25, 2.89], "O74": [5.66, 6.04, -0.34], "O75": [2.19, 9.79, 2.88], "O76": [5.73, 5.24, 2.34], "O77": [1.04, 5.3, 6.37], "O78": [2.63, 10.62, 0.06], "O79": [8.4, 11.07, 4.15], "O80": [8.85, 0.26, 9.56], "O81": [6.43, 9.0, 0.47], "O82": [10.46, 9.27, 11.1], "O83": [8.1, 8.48, 2.64], "O84": [10.34, 4.51, 5.63], "O85": [10.87, 6.28, 7.9], "O86": [10.03, 5.63, 3.01], "O87": [1.72, 1.71, 9.43], "O88": [9.61, 9.0, 7.96], "O89": [6.29, 7.61, 6.07], "O90": [1.84, 7.41, 4.37], "O91": [8.64, 4.79, 0.24], "O92": [3.54, 7.05, 7.26], "O93": [5.81, 5.16, 7.52], "O94": [4.0, 1.18, 2.36], "O95": [3.38, 4.54, 0.5], "O96": [6.25, 8.08, 8.74], "O97": [9.91, 0.51, 6.69], "O98": [7.94, 7.06, 10.34], "O99": [1.18, 7.84, 7.22], "O100": [4.66, 5.67, 5.09], "O101": [8.62, 0.02, 1.17], "O102": [6.44, 2.14, 1.2], "O103": [12.73, 5.33, 2.68], "O104": [6.43, 2.05, 4.0], "Cl105": [2.51, 9.65, 8.6]}}, "gap_in_hse06_ev": 5.19, "gap_in_r2scan_ev": 4.09, "levels": [{"charges": "+1/0", "above_valence_edge_in_hse06_ev": 4.67, "below_conduction_edge_in_hse06_ev": 0.52, "above_valence_edge_in_r2scan_ev": 3.67, "notes_on_hse06": ["Here a carrier lies mainly on the film's atoms beyond the defect's first neighbours at charge 0, in a trap that the film has anyway or that the defect made."]}, {"charges": "0/−1", "above_valence_edge_in_hse06_ev": 3.9, "below_conduction_edge_in_hse06_ev": 1.3, "above_valence_edge_in_r2scan_ev": 3.2, "notes_on_hse06": ["Here a carrier lies mainly on the film's atoms beyond the defect's first neighbours at charge 0 and −1, in a trap that the film has anyway or that the defect made."]}, {"charges": "+1/−1", "above_valence_edge_in_hse06_ev": 4.28, "below_conduction_edge_in_hse06_ev": 0.91, "above_valence_edge_in_r2scan_ev": 3.44, "notes_on_hse06": ["Here a carrier lies mainly on the film's atoms beyond the defect's first neighbours at charge −1, in a trap that the film has anyway or that the defect made."]}], "states_in_hse06": [{"charge": "+1", "unpaired_electrons": 0, "lowest_of_the_charges_tried_at_fermi_levels": "below 4.28 eV", "formation_energy_in_hse06_ev": 0.51, "formation_energy_in_r2scan_ev": 1.41, "correction_included_in_hse06_ev": 0.24, "bonds_of_the_added_Cl": "Al at 2.14, La at 3.23 Å", "other_minima": [{"uncorrected_energy_over_this_in_hse06_ev": 0.26, "unpaired_electrons": 0}], "unpaired_electrons_tried_in_either_method": [0], "starts": {"HSE06": 3, "r²SCAN": 12}, "largest_force_ev_per_angstrom": 0.019, "relaxed_positions_of_atoms_that_moved_over_0.15_angstrom": {"Al1": [0.97, 8.37, 5.72], "Al2": [2.78, 8.34, 3.69], "Al3": [4.32, 6.27, 1.22], "Al4": [5.49, 1.47, 2.8], "Al6": [6.15, 9.97, 8.04], "Al7": [11.79, 0.0, 6.85], "Al8": [9.31, 5.78, 4.55], "Al10": [11.17, 5.62, 6.42], "Al11": [1.71, 6.1, 7.54], "Al12": [6.56, 7.79, 10.36], "Al13": [4.84, 5.97, 6.39], "Al14": [11.79, 6.62, 3.44], "Al15": [4.3, 8.88, 5.86], "Al17": [9.05, 10.69, 7.85], "Al21": [2.77, 8.66, 10.53], "La23": [10.55, 4.44, 9.68], "La24": [2.55, 2.41, 0.59], "La26": [9.51, 7.17, 1.0], "La27": [8.89, 2.38, 5.38], "La28": [1.29, 5.94, 11.44], "La29": [11.5, 3.36, 2.25], "La30": [7.53, 3.96, 2.21], "La31": [2.51, 5.2, 4.27], "La33": [3.55, 0.57, 8.85], "La35": [6.34, 6.96, 3.83], "La36": [6.71, 1.53, 10.6], "La37": [4.22, 9.88, 1.52], "La38": [0.18, 10.02, 1.21], "La39": [6.43, 10.75, 4.86], "La40": [1.46, 2.98, 7.29], "La41": [5.04, 2.96, 5.71], "La42": [11.45, 8.22, 9.14], "O44": [7.5, 10.46, 7.03], "O45": [4.89, 10.22, 6.79], "O46": [2.62, 8.99, 5.47], "O49": [8.48, 7.31, 5.18], "O50": [3.75, 2.66, 7.7], "O52": [3.77, 7.63, 11.52], "O53": [6.19, 10.85, 2.42], "O54": [11.89, 9.58, 5.76], "O55": [2.7, 3.09, 4.99], "O56": [4.41, 2.19, 10.35], "O57": [4.68, 8.99, 4.08], "O58": [11.29, 0.77, 11.14], "O59": [-0.05, -0.21, 8.48], "O60": [3.55, 6.94, 2.8], "O63": [4.61, 0.99, 4.45], "O64": [11.02, 6.77, 5.07], "O65": [7.76, 5.0, 4.19], "O68": [1.1, 1.92, 2.38], "O69": [13.04, 1.04, 6.23], "O70": [11.21, 6.37, 10.75], "O71": [5.71, -0.01, 9.34], "O72": [1.11, 8.28, 10.76], "O74": [5.75, 6.17, -0.85], "O75": [2.18, 9.66, 2.7], "O76": [5.94, 5.89, 1.87], "O77": [0.7, 5.05, 6.43], "O78": [2.85, 10.38, -0.31], "O79": [8.59, 11.13, 4.13], "O84": [10.0, 4.51, 5.67], "O85": [10.61, 6.2, 7.96], "O87": [1.69, 1.69, 9.71], "O89": [5.46, 7.57, 6.16], "O90": [1.26, 7.41, 4.22], "O92": [3.15, 5.95, 6.61], "O93": [5.71, 4.94, 7.47], "O94": [3.86, 1.14, 2.05], "O95": [3.36, 4.87, 0.61], "O96": [6.52, 8.43, 8.74], "O97": [10.11, 0.56, 6.7], "O98": [8.18, 7.05, 10.33], "O99": [0.88, 7.6, 7.27], "O100": [4.89, 5.17, 4.82], "O102": [6.14, 2.4, 1.44], "O104": [6.73, 2.17, 4.06], "Cl105": [3.43, 8.37, 8.51]}}, {"charge": "0", "unpaired_electrons": 1, "carriers": "some trapped elsewhere in the film", "formation_energy_in_hse06_ev": 5.18, "formation_energy_in_r2scan_ev": 5.08, "bonds_of_the_added_Cl": "Al at 2.15, La at 3.24 Å", "atoms_with_most_spin": [{"atom": "La29", "spin": 0.22, "from_the_added_atom_angstrom": 8.1, "bonds": "O at 2.25, O at 2.33, O at 2.34, O at 2.43, O at 2.95 Å"}, {"atom": "La27", "spin": 0.16, "from_the_added_atom_angstrom": 8.1, "bonds": "O at 2.30, O at 2.42, O at 2.50, O at 2.56, O at 2.64, O at 2.77 Å"}], "other_minima": [{"uncorrected_energy_over_this_in_hse06_ev": 0.62, "unpaired_electrons": 1}, {"uncorrected_energy_over_this_in_hse06_ev": 0.78, "unpaired_electrons": 1}], "unpaired_electrons_tried_in_either_method": [1], "starts": {"HSE06": 5, "r²SCAN": 24}, "largest_force_ev_per_angstrom": 0.029, "relaxed_positions_of_atoms_that_moved_over_0.15_angstrom": {"Al1": [0.98, 8.36, 5.73], "Al2": [2.77, 8.32, 3.68], "Al3": [4.31, 6.28, 1.24], "Al4": [5.49, 1.51, 2.77], "Al6": [6.19, 9.99, 8.0], "Al7": [11.89, -0.04, 6.89], "Al8": [9.27, 5.84, 4.57], "Al10": [11.15, 5.64, 6.45], "Al11": [1.71, 6.12, 7.58], "Al12": [6.59, 7.8, 10.34], "Al13": [4.85, 5.96, 6.38], "Al14": [11.76, 6.61, 3.45], "Al15": [4.34, 8.89, 5.82], "Al17": [9.11, 10.67, 7.83], "Al21": [2.78, 8.67, 10.53], "La23": [10.58, 4.44, 9.73], "La24": [2.53, 2.41, 0.53], "La25": [9.99, 9.18, 4.37], "La26": [9.52, 7.19, 1.03], "La27": [9.09, 2.37, 5.42], "La28": [1.3, 5.94, 11.5], "La29": [11.57, 3.24, 2.32], "La30": [7.56, 3.96, 2.22], "La31": [2.45, 5.19, 4.31], "La33": [3.54, 0.59, 8.76], "La35": [6.33, 7.0, 3.8], "La36": [6.7, 1.55, 10.57], "La37": [4.22, 9.91, 1.52], "La39": [6.45, 10.8, 4.83], "La40": [1.46, 2.98, 7.24], "La41": [5.08, 2.98, 5.67], "La42": [11.46, 8.22, 9.18], "O44": [7.55, 10.49, 7.01], "O45": [4.94, 10.22, 6.75], "O46": [2.65, 8.93, 5.46], "O49": [8.46, 7.39, 5.17], "O50": [3.76, 2.71, 7.66], "O51": [7.34, 2.68, 6.88], "O52": [3.78, 7.65, 11.53], "O53": [6.2, 10.88, 2.39], "O54": [11.93, 9.59, 5.74], "O55": [2.73, 3.06, 4.95], "O56": [4.4, 2.21, 10.3], "O57": [4.71, 9.01, 4.05], "O59": [-0.11, -0.25, 8.54], "O60": [3.52, 6.93, 2.81], "O62": [12.42, 3.79, 11.54], "O63": [4.61, 1.0, 4.43], "O64": [11.02, 6.8, 5.1], "O65": [7.71, 5.11, 4.14], "O69": [13.36, 0.83, 6.48], "O70": [11.22, 6.35, 10.82], "O71": [5.71, 0.02, 9.29], "O72": [1.12, 8.3, 10.78], "O74": [5.77, 6.19, -0.93], "O75": [2.19, 9.66, 2.7], "O76": [5.94, 5.93, 1.83], "O77": [0.69, 5.1, 6.45], "O78": [2.88, 10.39, -0.33], "O79": [8.61, 11.18, 4.15], "O81": [6.37, 9.08, 0.36], "O83": [8.09, 8.64, 2.59], "O84": [9.84, 4.64, 5.8], "O85": [10.66, 6.21, 8.02], "O87": [1.69, 1.67, 9.67], "O89": [5.45, 7.56, 6.14], "O90": [1.24, 7.41, 4.23], "O92": [3.16, 5.89, 6.68], "O93": [5.77, 4.94, 7.42], "O94": [3.87, 1.17, 2.03], "O95": [3.38, 4.88, 0.59], "O96": [6.58, 8.46, 8.72], "O97": [10.21, 0.54, 6.7], "O98": [8.2, 7.06, 10.34], "O99": [0.92, 7.64, 7.3], "O100": [4.85, 5.18, 4.8], "O102": [6.14, 2.43, 1.39], "O104": [6.71, 2.22, 4.0], "Cl105": [3.48, 8.37, 8.52]}}, {"charge": "−1", "unpaired_electrons": 0, "carriers": "some trapped elsewhere in the film", "lowest_of_the_charges_tried_at_fermi_levels": "above 4.28 eV", "formation_energy_in_hse06_ev": 9.08, "formation_energy_in_r2scan_ev": 8.29, "correction_included_in_hse06_ev": 0.02, "bonds_of_the_added_Cl": "Al at 2.63, La at 2.67, La at 2.82, La at 2.83 Å", "shortest_new_or_shortened_unbridged_contacts_between_the_films_cations": ["Al15–Al21 at 2.72 Å"], "trapped_pairs": [{"what": "a pair of electrons", "mainly_on": [{"atom": "Al21", "share": 0.3, "from_the_added_atom_angstrom": 4.2, "bonds": "O at 1.77, O at 1.78, O at 1.86, Al at 2.72 Å"}, {"atom": "Al15", "share": 0.25, "from_the_added_atom_angstrom": 2.8, "bonds": "O at 1.81, O at 1.82, O at 1.91, O at 2.20, Al at 2.72 Å"}]}], "other_minima": [{"uncorrected_energy_over_this_in_hse06_ev": 1.12, "unpaired_electrons": 0}], "unpaired_electrons_tried_in_either_method": [0, 2], "starts": {"HSE06": 2, "r²SCAN": 36}, "largest_force_ev_per_angstrom": 0.034, "relaxed_positions_of_atoms_that_moved_over_0.15_angstrom": {"Al2": [2.88, 8.58, 3.87], "Al4": [5.54, 1.3, 2.91], "Al7": [11.62, 0.21, 6.65], "Al8": [9.42, 5.66, 4.53], "Al14": [12.02, 6.63, 3.39], "Al15": [3.11, 8.83, 7.27], "Al21": [2.85, 9.0, 9.97], "La22": [2.28, 1.02, 3.96], "La24": [2.56, 2.26, 0.52], "La25": [9.8, 9.25, 4.64], "La26": [9.61, 7.25, 0.97], "La28": [1.37, 6.16, 11.53], "La29": [11.54, 3.34, 2.25], "La30": [7.47, 3.76, 2.21], "La31": [2.93, 5.3, 3.67], "La33": [3.64, 0.72, 8.87], "La36": [6.8, 1.49, 10.52], "La37": [4.19, 9.63, 1.34], "La39": [5.89, 10.1, 5.07], "La40": [1.3, 3.03, 7.04], "La41": [5.04, 3.09, 5.67], "O45": [4.62, 9.83, 7.1], "O46": [2.56, 9.01, 5.55], "O47": [11.85, 7.8, 2.08], "O50": [3.7, 2.95, 7.62], "O51": [7.27, 2.8, 6.94], "O54": [11.88, 9.7, 5.69], "O56": [4.51, 2.26, 10.3], "O57": [4.62, 8.49, 3.72], "O59": [-0.3, 0.0, 8.31], "O60": [3.34, 6.93, 1.77], "O62": [12.22, 4.02, 11.52], "O63": [4.66, 0.85, 4.64], "O65": [7.91, 4.85, 4.18], "O69": [12.11, 1.65, 5.75], "O71": [5.72, -0.15, 9.49], "O72": [1.32, 8.39, 10.62], "O73": [10.76, -0.48, 2.83], "O76": [5.51, 5.27, 2.38], "O78": [2.75, 10.62, -0.29], "O86": [10.32, 5.87, 3.03], "O87": [1.64, 1.77, 9.62], "O90": [1.6, 7.36, 4.07], "O94": [3.89, 1.24, 2.17], "O97": [9.82, 0.36, 6.57], "O100": [4.74, 5.48, 5.15], "O102": [6.34, 1.99, 1.41], "O103": [12.9, 5.18, 2.81], "O104": [6.6, 2.37, 3.99], "Cl105": [2.07, 11.37, 6.64]}}]}